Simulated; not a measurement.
{"formula": "Ta2Rh5Ga", "space_group": "Pbam", "property": "electric field gradients and quadrupole couplings", "method": {"name": "r²SCAN", "program": "dft", "known_error": "In our tests on 74 crystals, 83 quadrupole couplings of various elements lay typically 10% from the measured ones, and within 25% four times in five, though small ones can be far off."}, "notes": ["The gradients are for atoms at rest. Vzz is the tensor's principal value of largest size. A coupling is the size of eQVzz/h, for the isotope's tabulated quadrupole moment Q (Stone, IAEA, INDC(NDS)-0833, 2021). A site's number counts its element's sites in the structure's order.", "Spin–orbit coupling is left out, which can move the gradients at and beside Ta. In our tests it moved some heavy elements' by next to nothing, and Bi's in Bi₂Se₃ by over half."], "caution": "Some of these results are doubtful; see the notes after them.", "values": {"sites": {"Ta": {"Vzz_1e21_V_per_m2": -5.33, "asymmetry": 0.35, "isotope": "181Ta", "quadrupole_coupling_size_MHz": 409, "highest_NQR_line_MHz": 86.5}, "Rh1": {"Vzz_1e21_V_per_m2": -6.12, "asymmetry": 0.85}, "Rh2": {"Vzz_1e21_V_per_m2": -4.85, "asymmetry": 0.63}, "Rh3": {"Vzz_1e21_V_per_m2": -5.72, "asymmetry": 0.58}, "Ga": {"Vzz_1e21_V_per_m2": 4.3, "asymmetry": 0.21, "Vzz_axis": "at 78° to its shortest bond (to Rh)", "isotope": "69Ga", "quadrupole_coupling_size_MHz": 17.8, "highest_NQR_line_MHz": 8.95}}}, "structure": {"cell": {"a": 5.444, "b": 10.688, "c": 4}, "sites": [["Ta", "4g", 0.1855, 0.14, 0], ["Rh", "2b", 0, 0, 0.5], ["Rh", "4g", 0.1979, 0.3899, 0], ["Rh", "4h", 0.0648, 0.7445, 0.5], ["Ga", "2d", 0, 0.5, 0.5]], "relaxed_in": "r²SCAN", "starting_structure": "a guess, made by putting other elements into another crystal's structure, and relaxing or resizing it with learned potentials"}, "ground_state": {"method": "r²SCAN", "program": "dft", "energy_above_hull_meV_per_atom": 0, "magnetic_order": "none"}, "notes_on_the_results": {"notes": ["By Löwdin's projections, Ga's p orbital along the axis of Vzz holds 0.82 electrons, and the two across it 0.86 each on average. These counts move charge from anions to cations, so they compare only between sites with like neighbours, and to about 0.03 electron. In our tests an imbalance of under 0.2 electron followed the gradient poorly.", "At Ta, Rh1, Rh2 and Rh3, a coarser mesh of k-points may change the gradient by up to a quarter, or by 0.04 × 10²¹ V/m² where it is small.", "Where the asymmetry is near 1, Vzz's sign and axis say little."]}, "run_times": {"this_property": ["r²SCAN single point with electric field gradients, 2 runs (16 atoms): 15 s (378 k-points) and 23 s (800 k-points) on 16 vCPUs (AMD EPYC).", "r²SCAN single point (16 atoms, 378 k-points): 35 s on 16 vCPUs (Intel Xeon).", "Together these used 19 vCPU-minutes."]}}